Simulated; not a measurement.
{"formula": "K3YF6", "space_group": "P2_1/c", "property": "the optical frequencies, with the atoms that move in each", "method": {"name": "lattice dynamics at Γ, starting from the crystal as relaxed in rev-vdW-DF2", "program": "VASP 6.6.1", "run_in": "rev-vdW-DF2", "as_run": ["VASP calculated the vibrations at Γ from displacements in rev-vdW-DF2, for the relaxed crystal."], "in_general": "The harmonic frequencies at the zone centre of the primitive cell are calculated in the ground state's own method and magnetic order, for a metal or an insulator. They leave out the longitudinal shift, anharmonicity and the rest of the zone, so they can't show that a crystal is stable. Against 15 or more crystals' measurements, r²SCAN's and HSE06's highest frequency was typically 2 or 3% off, more if soft. Our DFT code gives the force constants, or VASP the forces on displaced atoms, from which our own scripts take them. The scripts impose the crystal's symmetry and the acoustic sum rule, and find the modes."}, "notes": ["VASP calculated the vibrations at Γ from displacements in rev-vdW-DF2, for the relaxed crystal."], "values": {"lowest_optical_vibration_at_Γ_in_cm⁻¹": 39, "highest_vibration_at_Γ_without_the_longitudinal_shift_in_cm⁻¹": 452}, "structure": {"cell": {"a": 6.302, "b": 6.589, "c": 10.855, "beta": 124.18}, "sites": [["K", "2a", 0, 0, 0], ["K", "4e", 0.2234, 0.0557, 0.7432], ["Y", "2d", 0.5, 0, 0.5], ["F", "4e", 0.1693, 0.1786, 0.4488], ["F", "4e", 0.2525, 0.7315, 0.4234], ["F", "4e", 0.3967, 0.0629, 0.2752]], "relaxed_in": "rev-vdW-DF2", "starting_structure": "a calculated one from the Materials Project"}, "notes_on_the_results": {"notes": ["Optical vibrations at Γ in cm⁻¹, each with the element that has the largest share of its kinetic energy: 39 (51% F), 48 (56% F), 59 (59% F), 61 (76% F), 74 (83% F), 74 (38% K), 79 (66% K), 84 (44% K), 92 (63% K), 99 (56% F), 101 (70% F), 103 (56% F), 105 (87% K), 106 (61% K), 111 (49% K), 112 (51% K), 118 (61% K), 129 (46% F), 131 (62% K), 132 (69% F), 139 (70% K), 144 (48% K), 146 (79% K), 146 (67% K), 154 (50% F), 156 (59% F), 157 (54% F), 161 (48% K), 162 (43% K), 174 (43% F), 174 (63% K), 180 (48% F), 192 (74% F), 193 (72% F), 196 (90% F), 204 (60% F), 211 (99% F), 217 (88% F), 218 (57% F), 219 (99% F), 224 (93% F), 225 (61% F), 229 (52% F), 239 (99% F), 242 (74% F), 353 (100% F), 362 (100% F), 364 (100% F), 364 (75% F), 367 (74% F), 371 (74% F), 385 (73% F), 387 (99% F), 389 (73% F), 402 (69% F), 449 (100% F), 452 (100% F). In a polar crystal these are the transverse frequencies.", "Each element's frequency in cm⁻¹, if one of its atoms moved in every primitive cell, all in step, with the other atoms held, as a root mean square over sites and directions: K 136, Y 229 and F 251. The root mean square of all the frequencies at Γ, with the three acoustic ones as zero, is 220 cm⁻¹."]}, "run_times": {"this_calculation": ["VASP, rev-vdW-DF2 forces in one displaced cell for Γ phonons, 36 runs (20 atoms, 24 k-points): 3.6 to 7.1 min each on 16 vCPUs, summing to 3.2 h."]}}